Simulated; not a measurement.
{"material": "Pm-3m PaIr₃(110) on P6/mmm NbAu₂(11-20)", "family": "joints between two conductors", "design": {"substrate": "NbAu2", "film": "PaIr3", "fit": 1}, "method": "One abrupt interface between two stoichiometric slabs in vacuum, at 0 K, with the film strained to the substrate. Indices are on the axes of each space group's standard setting. Each crystal was relaxed beforehand in r²SCAN+rVV10 in VASP. The learned potential PET-MAD ranked its faces and endings, and with D3 chose the arrangement, and but for magnetic metals and some other magnets set the film's thinning and inner displacements and each slab's far face, which DFT holds as they are. r²SCAN+rVV10 in our DFT code (PAW, 480 eV, dipole correction) relaxed up to 6 Å on each side of the interface, and the same atoms of each slab alone, for up to three pairs of endings. The values are those of the pair with the highest work of separation less the cost of its two cuts, which is the potential's less what the bare slabs gain in DFT.", "check_against_measurements": {"summary": "The works were compared with published values for 30 pairs. The 6 pairs of solid elements, whose values rest on estimated surface energies, were 0.27 J/m² off (root mean square), but the 24 of a metal on a carbide, nitride or boride, mostly measured as liquid drops and then raised by 28% (the median by which the solid metals' calculated surface energies exceed their liquids' measured surface tensions), were 1.3 J/m² too high on average, and their differences hardly beat predicting none (1.15 against 1.26 J/m²). The work functions of 41 faces, nearly all of elements, were 0.31 eV off, and 0.11 eV too low on average. Works between other compounds, and the distance, are unchecked. About a fifth of the library was added after this comparison: most of its magnets, ordered alloys and semimetals, every crystal of over 24 atoms, and those with Pr, Nd or a noble gas.", "properties": {"work of separation": {"bar": "missed, with an error in a change of 1.18 J/m², against a bar of 0.45 and 1.44 for predicting no change", "least_change_taken_as_resolved": "1.45 J/m²"}, "contact potential": {"bar": "missed, with an error in a change of 0.41 eV, against a bar of 0.30 and 0.82 for predicting no change", "least_change_taken_as_resolved": "0.45 eV"}}}, "warnings": ["Nothing tests how far the two crystals would react in time, or whether this interface could be grown. Other faces, endings or oxygen contents can give very different values."], "substrate": {"formula": "NbAu2", "space_group": "P6/mmm", "lattice_lengths_A": [4.65, 4.65, 2.733], "face": "(11-20)", "cells_in_the_ending": 1, "outer_planes_before_relaxing": "NbAu₂, NbAu₂ at 2.3 Å", "on_the_relaxed_bare_face": "each element's outermost atom lies at a depth of 0.0 Å for Au and 0.3 Å for Nb", "bare_work_function_eV": 5.15}, "film": {"formula": "PaIr3", "space_group": "Pm-3m", "lattice_lengths_A": [4.049, 4.049, 4.049], "face": "(110)", "cells_in_the_ending": 1, "outer_planes_before_relaxing": "Ir₂, PaIr at 1.4 Å, Ir₂ at 2.9 Å", "on_the_relaxed_bare_face": "each element's outermost atom lies at a depth of 0.0 Å for Ir and 1.1 Å for Pa", "note": "The lattice lengths are the unstrained crystal's, and the bare levels the strained film's.", "bare_work_function_eV": 4.6}, "fit": "2 cells of PaIr₃(110) on 2 of NbAu₂(11-20), with [1-10] along [0001], in 44.0 Å² and 70 atoms; the film is strained by −0.5% and −4.5% in the plane and +2.9% along its normal", "values": {"work_of_separation_J_per_m2": 4.54, "shortest_distance_across_A": 2.64, "contact_potential_eV": -0.54}, "standard_errors": {}, "definitions": {"work_of_separation_J_per_m2": "The energy to part the interface into two relaxed slabs, with the film still strained.", "shortest_distance_across_A": "The shortest distance between an atom of the substrate and one of the film.", "contact_potential_eV": "The film's work function less the substrate's, on the bare faces that join."}, "search": ["the learned potential PET-MAD, with D3's dispersion, relaxed 30 placings of 3 pairs of endings, and has a work of separation of 4.79 J/m² for this one", "NbAu₂ ends, before relaxing and in one cell of its face, in NbAu₂, NbAu₂ at 2.3 Å", "PaIr₃ ends, before relaxing and in one cell of its face, in Ir₂, PaIr at 1.4 Å, Ir₂ at 2.9 Å"], "other_endings": ["in the same DFT with PaIr₃ ending in Ir, PaIr at 1.4 Å, Ir₂ at 2.9 Å (the cut goes through a plane of Ir₂, and leaves it partly filled, with Ir), which ranks 0.48 J/m² behind: contact potential −1.06 eV and work of separation 4.01 J/m², with a bare work function of 4.09 eV for PaIr₃ and Ir–Nb nearest across (its joined cell's furthest atom, of Ir, moved 1.83 Å; less sure, for a rearranged joined cell)", "in the same DFT with PaIr₃ ending in PaIr, Ir₂ at 1.4 Å, PaIr at 2.9 Å, which ranks 1.34 J/m² behind: contact potential −2.20 eV and work of separation 3.19 J/m², with a bare work function of 2.95 eV for PaIr₃ and Ir–Nb nearest across (its joined cell's furthest atom, of Au, moved 0.46 Å)"], "bonding": "shortest distance across 2.64 Å (Ir–Au, the film's atom first); contacts within 1.17 times their covalent radii and 0.7 Å of both atoms' shortest: Ir–Au 11.4 per nm² at 2.64–3.24 Å, Ir–Nb 9.1 per nm² at 2.64–2.69 Å", "structure": {"cell_A": [[5.467, 0.0, 0.0], [0.0, 8.055, 0.0], [0.0, 0.0, 38.4]], "symbols": "Nb Au Au Nb Au Au Nb Au Au Nb Au Au Nb Au Au Nb Au Au Nb Au Au Nb Au Au Nb Au Au Nb Au Au Pa Ir Ir Ir Pa Ir Ir Ir Pa Ir Ir Ir Pa Ir Ir Ir Pa Ir Ir Ir Pa Ir Ir Ir Pa Ir Ir Ir Pa Ir Ir Ir Pa Ir Ir Ir Pa Ir Ir Ir", "substrate_atoms": 30, "positions_from_the_learned_potential_A": [[0.0, 0.0, 7.13], [1.37, 5.47, 6.8], [1.37, 2.59, 6.8], [5.46, 4.03, 9.16], [1.37, 1.36, 9.27], [1.36, 6.7, 9.27], [0.0, 8.05, 11.57], [1.37, 5.37, 11.57], [1.37, 2.68, 11.57], [5.46, 4.03, 13.98], [1.36, 1.37, 13.87], [1.36, 6.7, 13.86], [5.46, 8.05, 16.05], [1.36, 5.49, 16.29], [1.36, 2.56, 16.31], [2.74, 0.0, 7.13], [4.1, 5.47, 6.8], [4.1, 2.59, 6.8], [2.73, 4.03, 9.16], [4.1, 1.36, 9.27], [4.1, 6.7, 9.27], [2.73, 8.05, 11.57], [4.1, 5.37, 11.57], [4.1, 2.68, 11.57], [2.72, 4.03, 13.99], [4.1, 1.37, 13.87], [4.1, 6.7, 13.86], [2.73, 8.05, 15.97], [4.1, 5.49, 16.29], [4.09, 2.57, 16.31], [5.46, 6.06, 31.6], [2.72, 6.06, 31.51], [1.34, 0.02, 30.24], [4.13, 0.02, 30.24], [2.73, 6.06, 28.67], [5.46, 6.06, 28.68], [4.1, 0.02, 27.16], [1.36, 0.02, 27.17], [5.46, 6.06, 25.69], [2.73, 6.06, 25.69], [1.36, 0.02, 24.22], [4.1, 0.02, 24.22], [2.73, 6.06, 22.7], [5.46, 6.06, 22.72], [4.11, 0.02, 21.27], [1.35, 0.02, 21.27], [5.46, 6.09, 19.66], [2.73, 6.12, 19.79], [1.43, 0.02, 18.27], [4.02, 0.02, 18.28], [5.46, 2.03, 31.6], [2.72, 2.03, 31.51], [1.34, 4.05, 30.24], [4.13, 4.05, 30.24], [2.73, 2.03, 28.67], [5.46, 2.03, 28.68], [4.1, 4.05, 27.16], [1.36, 4.05, 27.17], [5.46, 2.03, 25.69], [2.73, 2.03, 25.69], [1.36, 4.05, 24.22], [4.1, 4.05, 24.22], [2.73, 2.03, 22.71], [5.46, 2.04, 22.73], [4.11, 4.05, 21.27], [1.35, 4.05, 21.28], [5.46, 2.0, 19.66], [2.73, 1.98, 19.79], [1.45, 4.04, 18.51], [4.01, 4.05, 18.52]], "relaxed_positions_A": [[0.0, 0.0, 7.13], [1.37, 5.47, 6.8], [1.37, 2.59, 6.8], [5.46, 4.03, 9.16], [1.37, 1.36, 9.27], [1.36, 6.7, 9.27], [0.0, 8.05, 11.57], [1.37, 5.37, 11.57], [1.37, 2.68, 11.57], [5.47, 4.03, 13.95], [1.36, 1.37, 13.88], [1.36, 6.69, 13.87], [5.46, 8.05, 16.1], [1.36, 5.47, 16.29], [1.36, 2.57, 16.32], [2.74, 0.0, 7.13], [4.1, 5.47, 6.8], [4.1, 2.59, 6.8], [2.73, 4.03, 9.16], [4.1, 1.36, 9.27], [4.1, 6.7, 9.27], [2.73, 8.05, 11.57], [4.1, 5.37, 11.57], [4.1, 2.68, 11.57], [2.73, 4.03, 13.95], [4.1, 1.37, 13.88], [4.1, 6.69, 13.87], [2.73, 8.05, 15.97], [4.1, 5.47, 16.29], [4.1, 2.57, 16.32], [5.46, 6.06, 31.53], [2.72, 6.07, 31.44], [1.34, 0.02, 30.17], [4.12, 0.02, 30.17], [2.73, 6.06, 28.6], [5.46, 6.06, 28.61], [4.1, 0.02, 27.09], [1.36, 0.02, 27.1], [5.46, 6.07, 25.62], [2.73, 6.06, 25.62], [1.36, 0.03, 24.14], [4.1, 0.02, 24.15], [2.73, 6.07, 22.68], [5.46, 6.07, 22.69], [4.11, 0.02, 21.24], [1.35, 0.02, 21.24], [5.46, 6.06, 19.64], [2.73, 6.1, 19.82], [1.43, 0.03, 18.32], [4.03, 0.03, 18.32], [5.46, 2.03, 31.53], [2.72, 2.04, 31.44], [1.34, 4.05, 30.17], [4.12, 4.05, 30.17], [2.73, 2.04, 28.6], [5.46, 2.03, 28.61], [4.1, 4.05, 27.09], [1.36, 4.05, 27.1], [5.46, 2.04, 25.62], [2.73, 2.04, 25.62], [1.36, 4.05, 24.14], [4.1, 4.05, 24.15], [2.73, 2.03, 22.68], [5.46, 2.04, 22.69], [4.11, 4.05, 21.26], [1.35, 4.05, 21.26], [5.46, 2.04, 19.65], [2.73, 2.01, 19.82], [1.44, 4.05, 18.51], [4.02, 4.05, 18.51]], "largest_force_eV_per_A": 0.025}, "run_times": ["structure search with the learned potential PET-MAD and D3 (70 atoms): 153 s on 16 vCPUs (AMD EPYC).", "r²SCAN+rVV10 relaxation of a slab in our DFT code, 6 runs (40 to 70 atoms): 262 to 1,223 s each on 16 vCPUs (Intel Xeon).", "r²SCAN+rVV10 single point of a slab in our DFT code, 6 runs (40 to 70 atoms): 285 to 573 s each on 16 vCPUs (AMD EPYC, Intel Xeon).", "r²SCAN+rVV10 relaxation of a slab in our DFT code (30 atoms): 40 s on 16 vCPUs (Intel Xeon).", "r²SCAN+rVV10 single point of a slab in our DFT code (30 atoms): 35 s on 16 vCPUs (Intel Xeon)."]}